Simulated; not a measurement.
{"formula": "Y2Ir5B4", "space_group": "Fmmm", "property": "surface energy and work function", "of": {"face": "(0 0 1)", "terminations": ["3 Ir, with YB2 at 1.54 Å beneath it as cut", "YB2, with 2 Ir at 1.30 Å beneath it as cut"]}, "method": {"name": "r²SCAN on a slab", "program": "dft", "known_error": "In our r²SCAN tests, work functions were 0.2 eV too low on average and up to 0.7 (37 faces of 16 crystals), and five elements' mean surface energies within 21% of measurement; compounds' are untested."}, "notes": ["The surface stress is rough: in our test on one face of a metal, it went from 0.8 to 1.9 N/m with the mesh and the thickness.", "The cut breaks 22.5 Ir–B (2.14 to 2.24 Å), 22.5 Y–Ir (3.17 to 3.21 Å), 7.5 Ir–Ir (2.84 Å) and 3.8 Y–Y (3.18 Å) bonds per nm², for the two new faces together.", "The slab's two sides differ, so its energy and stress are their means, and any pair of numbers is in the order of the terminations.", "The slab is bare and stoichiometric. A learned potential (PET-OMat) chose its cut and starting positions, from which r²SCAN relaxed it, with its middle held. A reconstruction may have been missed, and no other thickness was tried.", "The values leave out spin–orbit coupling."], "structure": {"cell": {"a": 5.479, "b": 9.722, "c": 11.366}, "sites": [["Y", "8i", 0, 0, 0.3602], ["Ir", "4a", 0, 0, 0], ["Ir", "8e", 0.25, 0.25, 0], ["Ir", "8f", 0.25, 0.25, 0.25], ["B", "16m", 0, 0.1559, 0.1331]], "relaxed_in": "r²SCAN", "starting_structure": "a calculated one, made by putting other elements into a structure from the Materials Project or the Crystallography Open Database and relaxing it with the learned potential PET-OMat", "slab": {"atoms": 22, "thickness_A": 11.4, "surface_cell": {"a": 5.48, "b": 5.58, "gamma": 60.6}}}, "values": {"mean_surface_energy_J_per_m2": 2.43, "work_function_eV": [4.85, 3.06], "mean_tensile_surface_stress_averaged_over_directions_N_per_m": 2.8, "outer_atoms_move_out_from_slab_middle_A": [{"Ir": -0.12}, {"Y": -0.16, "B": -0.34}]}, "ground_state": {"method": "r²SCAN", "program": "dft", "energy_above_hull_meV_per_atom": 0, "magnetic_order": "none"}, "notes_on_the_results": {"notes": ["Relaxing forms new B–B bonds of 2.08 Å."]}, "run_times": {"this_property": ["The learned potential PET-OMat, first guess at the structure, which DFT may not use (11 atoms): 12 s on 4 vCPUs (AMD EPYC).", "The learned potential PET-OMat, screening and relaxations of candidate slabs, 3 runs (at most 112 atoms): from 48 s (1 face) to 6.1 min (13 faces) on 16 vCPUs, summing to 7.9 min.", "r²SCAN relaxation in a fixed cell (33 atoms, 49 k-points, cell with vacuum, 5 steps): 1.8 min on 4 vCPUs (Intel Xeon 6975P-C).", "r²SCAN relaxation in a fixed cell (66 atoms, 28 k-points, cell with vacuum, 5 steps): 6 s on one H100 GPU.", "r²SCAN relaxation in a fixed cell, 3 runs (cell with vacuum): from 17 s (22 atoms, 49 k-points, 6 steps) to 1.9 min (33 atoms, 42 k-points, 7 steps) on 16 vCPUs, summing to 3.4 min.", "r²SCAN single point, 4 runs: from 62 s (11 atoms, 1,400 k-points) to 3.8 min (33 atoms, 100 k-points, cell with vacuum) on 4 vCPUs (Intel Xeon), summing to 12 min.", "r²SCAN single point, 6 runs: from 18 s (11 atoms, 1,200 k-points) to 78 s (66 atoms, 48 k-points, cell with vacuum) on 16 vCPUs, summing to 4.4 min.", "Together these used 5.1 vCPU-hours and 6 s of an H100.", "These runs were for 5 cuts of its faces together."]}}